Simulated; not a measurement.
{"formula": "Ba4SrS5", "space_group": "Immm", "property": "relaxed structure and formation energy", "method": {"name": "r²SCAN+rVV10", "program": "dft", "known_error": "On compounds with a large volume per atom in our tests, it missed measured formation enthalpies by 0.06 eV per atom and volumes by 1.7% on average. Its competing phases and elements may have used any of our builds. Put on one zero, their energies agreed within 0.13 meV per atom in nine of ten, but about one magnetic run in fifty ended in another state."}, "notes": ["A learned potential took the relaxation's first steps, and DFT finished it. No distortion of lower symmetry was looked for, except any that an order of spins or orbitals brings, so the crystal may be unstable against one.", "The hull is built from a list of measured and predicted phases of these elements, in the same method. Most of those were relaxed by a learned potential and then loosely by DFT, which in a few left the potential's cell as it was.", "A label such as Ba1 counts that element's sites, in the structure's order.", "The formation energy is relative to bcc Ba, fcc Sr (ferromagnetic in r²SCAN+rVV10, unlike the real metal; the moments lower that metal by about 8 meV per Sr atom) and orthorhombic S₈.", "Our list of phases has no other structure of this formula, so none was compared.", "The gap in r²SCAN+rVV10 is typically 20 to 30% too narrow, by our tests."], "values": {"formation_energy_eV_per_atom": -2.444, "energy_above_hull_meV_per_atom": 12, "cohesive_energy_eV_per_atom": 5.07, "band_gap_eV": 2.54, "gap_is_direct": false, "least_direct_gap_eV": 2.61, "density_g_per_cm3": 4.19, "volume_Å3_per_atom": 31.57, "magnetic_order": "none", "dimensions_of_bonding": 3, "is_polar": false, "nearest_neighbours_Å": {"Sr–S": 3.07, "Ba–S": 3.14}, "neighbours": {"Ba1": "6 S (2 at 3.17, 2 at 3.18 and 2 at 3.22 Å) [BaS₆ octahedron]", "Ba2": "6 S (2 at 3.14, 2 at 3.17 and 2 at 3.20 Å) [BaS₆ octahedron]", "Sr": "6 S (4 at 3.07 and 2 at 3.16 Å) [SrS₆ octahedron, angles 87 to 93°]", "S1": "4 Ba at 3.14 Å and 2 Sr at 3.16 Å", "S2": "2 Sr at 3.07 Å and 4 Ba (2 at 3.17 and 2 at 3.22 Å)", "S3": "6 Ba (2 at 3.17, 2 at 3.18 and 2 at 3.20 Å)"}, "lowest_mixture_of_other_formulas": [{"formula": "BaS", "space_group": "Fm-3m", "share_of_atoms": 0.8, "formation_energy_eV_per_atom": -2.448, "structure_is_from": "the Materials Project"}, {"formula": "SrS", "space_group": "Fm-3m", "share_of_atoms": 0.2, "formation_energy_eV_per_atom": -2.489, "structure_is_from": "the Materials Project"}], "energy_above_that_mixture_meV_per_atom": 12}, "structure": {"cell": {"a": 4.46, "b": 6.33, "c": 22.366}, "sites": [["Ba", "4i", 0, 0, 0.1976], ["Ba", "4i", 0, 0, 0.4012], ["Sr", "2a", 0, 0, 0], ["S", "2d", 0.5, 0, 0.5], ["S", "4j", 0.5, 0, 0.094], ["S", "4j", 0.5, 0, 0.2988]], "relaxed_in": "r²SCAN+rVV10", "before_relaxation": {"source": "a calculated one from the Alexandria database", "space_group": "Immm", "cell": {"a": 4.508, "b": 6.391, "c": 22.587}, "sites": [["Ba", "4i", 0, 0, 0.1979], ["Ba", "4i", 0, 0, 0.4014], ["Sr", "2a", 0, 0, 0], ["S", "2d", 0.5, 0, 0.5], ["S", "4j", 0.5, 0, 0.094], ["S", "4j", 0.5, 0, 0.2989]]}}, "notes_on_the_results": {"notes": ["Through its 6 S, Ba1 shares edges with 11 Ba and 1 Sr, and corners with 4 Ba (Ba–S–Ba 177 to 180°) and 2 Sr. Through its 6 S, Ba2 shares edges with 8 Ba and 4 Sr, and corners with 6 Ba (Ba–S–Ba 176 to 180°). Through its 6 S, Sr shares edges with 10 Ba and 2 Sr, and corners with 4 Ba and 2 Sr (Sr–S–Sr 180°).", "The relaxed crystal is itself among the listed phases, one from Alexandria.", "No moments survive from a start with parallel spins.", "The band gap is indirect, from Γ to the zone-boundary point k = (0, 0, 1). At their nearest, the two edges' k-points lie 0.28 Å⁻¹ apart. The least direct gap lies at the zone-boundary point k = (0, 0, 1). Here k is in the reciprocal axes of the conventional cell."]}, "run_times": {"relaxation_and_ground_state": ["The learned potential PET-MAD, first guess at the structure, which DFT may not use (10 atoms): 16 s on 4 vCPUs (AMD EPYC).", "r²SCAN+rVV10 single point, 2 runs (10 atoms): 13 s (25 k-points, spin-polarised) and 19 s (120 k-points) on 4 vCPUs (AMD EPYC).", "r²SCAN+rVV10 relaxation (10 atoms, 25 k-points, 5 steps): 12 s on 4 vCPUs (AMD EPYC).", "r²SCAN+rVV10 single point with band energies (10 atoms, 25 k-points, bands at 52 k-points): 7 s on 16 vCPUs (AMD EPYC).", "r²SCAN+rVV10 single point with band energies (10 atoms, 25 k-points, bands at 13 k-points): 12 s on 4 vCPUs (AMD EPYC).", "Together these used 6.7 vCPU-minutes."]}}